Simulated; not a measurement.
{"film": "amorphous Ga₂O₃", "defect": "an oxygen vacancy", "method": "Plane-wave PAW DFT in VASP 6.6.1, with the potentials In_d, Ga_d_GW, Zn, O and H, at 450 eV, in a periodic amorphous cell of about 72 metal atoms, made self-consistent at the one k-point (¼, ¼, ¼). Each run begins with a rough one in PBEsol, which in a charged cell gives a BRMIX warning, as it starts from neutral atoms. Every run is a single point at a structure that r²SCAN relaxed in our DFT code, in a cell that a learned potential had quenched. A defect's structure is a minimum from a search about one site. It needn't be the lowest there, nor its charge the stable one. The cell has one defect for about 100 O, and a uniform background cancels any charge. Its O are matched to the perfect film's by the least movement, which also names any vacant site, and a distance from the defect is from the nearest of that site and its H. The O K edge is the absorption of X-rays by one O's 1s electron, in the dipole approximation, as the mean of three polarisations. The cell is made self-consistent, without spin, with a whole 1s electron or half of one taken from that O and from the cell, in the meta-GGA r²SCAN or LAK. With that density held, the empty levels are found at four special k-points. A line's energy is its level, plus the cost in total energy of the whole hole in the same functional, plus one constant for each method, which puts crystalline ZnO's highest peak at 537.6 eV, the median of seven published spectra, which span 1.1 eV. Lines are Gaussians, 1 eV wide at half height, and there are no vibrations or excitations of a second electron. Everything is for 528 to 548 eV. The edge is where the cross-section first reaches 0.25 Mb, the mean energy is weighted by it, and a peak is a maximum that stands out by 3% of the highest. An initial-state shift is the depth of r²SCAN's 1s level with no hole, less the mean in the perfect cell. For that, the levels of the half of the atoms that lie furthest from the defect are aligned with the perfect cell's. The O is the hydroxyl's, or at a vacancy the one within 4 Å whose level the vacancy changes most, up or down. It's compared with the O at the same site of the perfect film. A film's spectrum would be the mean over all its O. The initial-state shifts aren't corrected for the charged defect's periodic images or background. In, Ga and Zn count as bonded to O within 2.65, 2.35 and 2.5 Å, and to H within 2.45, 2.2 and 2.25, and H to O within 1.3.", "film's_making": "The film is modelled by 8 cubic, periodic and stoichiometric cells of 180 atoms, with no surface and no hydrogen of their own. A learned potential cooled each from a melt, at 10 K/ps from 1,900 to 700 K, at no pressure. r²SCAN relaxed the cells to zero pressure, though a cube keeps a shear stress of about 1 GPa, and aged them: it put a vacancy (neutral, and +2) or a proton at each O, or a hydride beside each metal atom, relaxed, undid that and relaxed again, and kept any form that was over 0.04 eV lower with no O–O or metal–metal bond. A wider search can still find lower ones. A sputtered or ALD film isn't made so, and its structure may differ.", "known_errors": "At three sites in r²SCAN with a whole hole, a 3×3×3 mesh in place of the four k-points changed the cross-section by 1% on average, and moved the edge and peaks by at most 0.1 eV, though a faint peak can come or go. No larger cell was tried, and no second code has repeated a spectrum.", "lab_check": "Six measured peaks of crystalline β-Ga₂O₃, In₂O₃ and Mg(OH)₂ were compared with our nearest ones. On the scale that we had fixed beforehand, from the highest peaks of ZnO and MgO, r²SCAN's with a whole hole were 1.0 eV off on average, or 30% of the peaks' spacing, which misses our bar of 15%. That matched different peaks of MgO, so after seeing the spectra we set the scale here on ZnO alone. On it the miss is 0.5 eV (15%) with a whole hole in either functional, which is no fresh test. Half a hole does as well on the oxides, but gives no separate first peak in the hydroxide. The heights weren't checked, and we found no measured spectrum of a film like these or of a defect.", "series": "O K edges: oxygen vacancies in amorphous Ga₂O₃", "cell": {"name": "cell 8, site 121", "atoms_with_no_defect": "Ga72 O108", "side_Å": 12.96, "film's_density_g/cm³": 5.26}, "charge": "+2", "metals_about_the_vacant_site_in_the_perfect_film": "Ga4", "atoms_within_4_Å_of_the_defect_or_described_below,_by_their_numbers_in_this_cell,_xyz_in_Å": "the vacant site: 0.00 0.00 0.00; O 97: -1.94 0.69 0.18; Ga 30: -1.21 0.84 -1.49; Ga 47: 1.52 1.52 0.17; Ga 34: 1.35 -1.79 0.49; O 78: -0.02 2.19 -0.73; O 89: 2.21 -0.18 0.71; O 153: 0.58 1.32 1.99; Ga 45: -1.20 1.21 1.79; O 80: -0.26 -2.46 1.05; O 176: 1.19 -2.04 -1.38; O 154: -1.57 -0.96 -2.14; O 133: 2.51 1.33 -1.51; O 107: -0.04 1.10 -3.09; Ga 33: -0.44 -2.43 -2.29; O 86: -2.40 0.02 2.49; Ga 8: -3.67 0.09 0.71; O 87: 0.92 -1.76 3.34; O 117: 2.17 3.07 1.06; Ga 40: 1.76 1.52 -3.19; O 123: -2.57 1.61 -2.56", "O": "atom 78", "is": "the most changed O within 4 Å", "neighbours_(and_how_many_O_each_metal_has)": "Ga at 1.85 Å (4 O), Ga at 1.91 Å (5 O), Ga at 1.96 Å (5 O)", "from_the_defect_Å": 2.31, "in_the_perfect_film": "Ga at 1.78 Å (4 O), Ga at 1.97 Å (6 O), Ga at 2.00 Å (6 O)", "moved_from_there_Å": 0.18, "initial-state_shift_in_r²SCAN_eV": 0.71, "of_which_the_change_from_the_perfect_film_eV": 1.0, "absorption_in_the_perfect_film": {"cross-section_in_Mb_at_every_0.5_eV_from_528_eV": {"r²SCAN, whole hole": "0.00 0.00 0.00 0.00 0.00 0.00 0.02 0.10 0.23 0.38 0.53 0.62 0.65 0.88 1.17 1.00 0.79 0.76 0.68 0.63 0.68 0.67 0.75 0.82 0.72 0.63 0.61 0.60 0.55 0.48 0.38 0.33 0.34 0.34 0.37 0.37 0.36 0.41 0.42 0.38 0.37", "r²SCAN, half a hole": "0.00 0.00 0.00 0.00 0.00 0.00 0.02 0.07 0.15 0.28 0.46 0.57 0.62 0.84 1.09 1.01 0.94 0.90 0.77 0.74 0.73 0.78 0.91 0.94 0.90 0.85 0.80 0.80 0.81 0.64 0.49 0.44 0.42 0.43 0.42 0.40 0.44 0.48 0.46 0.43 0.43", "LAK, whole hole": "0.00 0.00 0.00 0.00 0.00 0.00 0.03 0.13 0.26 0.39 0.52 0.59 0.61 0.87 1.19 1.03 0.78 0.69 0.62 0.61 0.63 0.60 0.70 0.78 0.69 0.62 0.60 0.58 0.53 0.46 0.38 0.34 0.34 0.34 0.36 0.36 0.36 0.41 0.42 0.38 0.36"}, "peaks_in_eV_(and_Mb)": {"r²SCAN, whole hole": "535.0 (1.18), 539.4 (0.82), 546.8 (0.43)", "r²SCAN, half a hole": "535.1 (1.10), 539.3 (0.94), 546.5 (0.48)", "LAK, whole hole": "535.1 (1.19), 539.4 (0.78), 546.8 (0.42)"}, "edge_eV": {"r²SCAN, whole hole": 532.06, "r²SCAN, half a hole": 532.4, "LAK, whole hole": 531.94}, "mean_energy_eV": {"r²SCAN, whole hole": 538.94, "r²SCAN, half a hole": 539.35, "LAK, whole hole": 538.91}}, "absorption_with_the_defect": {"cross-section_in_Mb_at_every_0.5_eV_from_528_eV": {"r²SCAN, whole hole": "0.00 0.00 0.00 0.00 0.00 0.00 0.00 0.01 0.05 0.17 0.63 1.12 1.17 0.99 0.94 1.00 0.82 0.63 0.73 0.77 0.62 0.57 0.55 0.52 0.56 0.59 0.59 0.63 0.63 0.55 0.46 0.40 0.36 0.34 0.34 0.36 0.39 0.38 0.39 0.41 0.41", "r²SCAN, half a hole": "0.00 0.00 0.00 0.00 0.00 0.00 0.00 0.01 0.06 0.16 0.38 0.73 1.01 1.07 1.12 1.12 0.92 0.86 0.96 0.85 0.70 0.68 0.69 0.73 0.74 0.70 0.71 0.76 0.80 0.73 0.61 0.51 0.45 0.40 0.39 0.43 0.43 0.43 0.46 0.48 0.46", "LAK, whole hole": "0.00 0.00 0.00 0.00 0.00 0.00 0.00 0.02 0.06 0.24 0.77 1.12 1.05 0.89 0.92 1.00 0.78 0.62 0.72 0.71 0.59 0.54 0.50 0.48 0.54 0.57 0.57 0.61 0.61 0.53 0.45 0.40 0.36 0.34 0.34 0.35 0.37 0.36 0.38 0.41 0.41"}, "peaks_in_eV_(and_Mb)": {"r²SCAN, whole hole": "533.8 (1.19), 535.4 (1.00), 537.3 (0.79), 541.7 (0.64)", "r²SCAN, half a hole": "535.3 (1.14), 537.0 (0.96), 539.8 (0.74), 542.0 (0.80)", "LAK, whole hole": "533.6 (1.13), 535.4 (1.01), 537.2 (0.74), 541.7 (0.62)"}, "edge_eV": {"r²SCAN, whole hole": 532.62, "r²SCAN, half a hole": 532.73, "LAK, whole hole": 532.52}, "mean_energy_eV": {"r²SCAN, whole hole": 538.87, "r²SCAN, half a hole": 539.27, "LAK, whole hole": 538.83}}, "change_from_the_perfect_film_eV": {"edge": {"r²SCAN, whole hole": 0.57, "r²SCAN, half a hole": 0.33, "LAK, whole hole": 0.57}, "mean energy": {"r²SCAN, whole hole": -0.07, "r²SCAN, half a hole": -0.08, "LAK, whole hole": -0.08}}, "run_times": ["r²SCAN ground state, with core levels and field gradients, in VASP, 2 runs (179 to 180 atoms): 736 to 831 s each on 16 vCPUs (AMD EPYC).", "r²SCAN single point with a core hole, and its absorption at that density, in VASP, 2 runs (179 to 180 atoms): 1,535 to 1,977 s each on 16 vCPUs (AMD EPYC).", "r²SCAN single point with half a core hole, and its absorption at that density, in VASP, 2 runs (179 to 180 atoms): 2,012 to 2,192 s each on 16 vCPUs (AMD EPYC).", "LAK single point with a core hole, and its absorption at that density, in VASP, 2 runs (179 to 180 atoms): 1,967 to 2,055 s each on 16 vCPUs (AMD EPYC).", "LAK ground state, with core levels and field gradients, in VASP, 2 runs (179 to 180 atoms): 642 to 647 s each on 16 vCPUs (AMD EPYC, Intel Xeon)."]}